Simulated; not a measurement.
{"formula": "La8SiBi5", "space_group": "I-4", "property": "electric field gradients and quadrupole couplings", "method": {"name": "r²SCAN+rVV10", "program": "dft", "known_error": "In our tests on 74 crystals, none a known magnet or with a U, 83 quadrupole couplings lay typically 10% from the measured ones, but small ones can be far off, and in four salts with nearly degenerate d orbitals Fe's Mössbauer splittings were mostly 1.6 to 3 times too large."}, "notes": ["The gradients are for atoms at rest. Vzz is the tensor's principal value of largest size. A coupling is the size of eQVzz/h, for the isotope's tabulated quadrupole moment Q (Stone, IAEA, INDC(NDS)-0833, 2021, and for Bi arXiv:2503.19488). A site's number counts its element's sites in the structure's order. The gradients are calculated with harder PAW data than usual, which can change the gradients at elements other than Bi by about a tenth.", "Spin–orbit coupling is left out, which can move the gradients at and beside Bi. In our tests it moved some heavy elements' by next to nothing, and Bi's in Bi₂Se₃ by over half.", "The gradients are those of the magnetic state, whose order, uneven filling of the orbitals or slight distortion can give a site a gradient or an asymmetry that the structure's symmetry forbids. Where it makes a site's atoms differ, the largest is given. An NQR line leaves out the hyperfine field of that order, which would split it."], "caution": "Some of these results are doubtful; see the notes after them.", "values": {"sites": {"La1": {"Vzz_1e21_V_per_m2": -4.72, "asymmetry": 0.8, "isotope": "139La", "quadrupole_coupling_size_MHz": 23.5, "highest_NQR_line_MHz": 4.69}, "La2": {"Vzz_1e21_V_per_m2": 5.11, "asymmetry": 0.93, "isotope": "139La", "quadrupole_coupling_size_MHz": 25.5, "highest_NQR_line_MHz": 4.95}, "Si": {"Vzz_1e21_V_per_m2": 2.09, "asymmetry": 0.0}, "Bi1": {"Vzz_1e21_V_per_m2": 17.3, "asymmetry": 0.0, "Vzz_axis": "along c", "isotope": "209Bi", "quadrupole_coupling_size_MHz": 177, "highest_NQR_line_MHz": 29.5}, "Bi2": {"Vzz_1e21_V_per_m2": 15.1, "asymmetry": 0.56, "Vzz_axis": "at 80° to its shortest bond (to La)", "isotope": "209Bi", "quadrupole_coupling_size_MHz": 154, "highest_NQR_line_MHz": 25.1}}}, "structure": {"cell": {"a": 9.733, "c": 9.829}, "sites": [["La", "8g", 0.0685, 0.1765, 0.2975], ["La", "8g", 0.0709, 0.3014, 0.9498], ["Si", "2a", 0, 0, 0], ["Bi", "2c", 0, 0.5, 0.25], ["Bi", "8g", 0.1185, 0.2534, 0.6224]], "relaxed_in": "r²SCAN+rVV10", "starting_structure": "a calculated one from the Alexandria database"}, "ground_state": {"method": "r²SCAN+rVV10", "program": "dft", "energy_above_hull_meV_per_atom": 29, "magnetic_order": "ferromagnetic"}, "notes_on_the_results": {"notes": ["By Löwdin's projections, Bi1's p orbital along the axis of Vzz holds 1.26 electrons, and the two across it 1.25 each on average; Bi2's p orbital along the axis of Vzz holds 1.25 electrons, and the two across it 1.26 each on average. These counts move charge from anions to cations, so they compare only between sites with like neighbours, and to about 0.03 electron. In our tests an imbalance of under 0.2 electron followed the gradient poorly.", "At La1, La2 and Si, a coarser mesh of k-points may change the gradient by up to a quarter, or by 0.04 × 10²¹ V/m² where it is small.", "Where the asymmetry is near 1, Vzz's sign and axis say little.", "The remaining notes are on the crystal's structure and ground state.", "DFT often gives a metal weak moments that the real one lacks, so this one's may not be real."]}, "run_times": {"this_property": ["r²SCAN+rVV10 single point with electric field gradients, 2 runs (14 atoms, spin-polarised, 800 eV cutoff): 3.5 min (192 k-points) and 10 min (500 k-points) on 16 vCPUs (AMD EPYC).", "r²SCAN+rVV10 single point (14 atoms, 192 k-points, spin-polarised): 2.1 min on 16 vCPUs (AMD EPYC).", "Together these used 4.2 vCPU-hours."]}}